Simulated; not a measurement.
{"formula": "PtS2", "space_group": "P-3m1", "property": "the optical frequencies, with the atoms that move in each", "method": {"name": "lattice dynamics at Γ, starting from the crystal as relaxed in RPBE", "program": "our DFT code", "run_in": "RPBE", "as_run": ["Our DFT code calculated the vibrations at Γ by perturbation theory in RPBE, for the relaxed crystal."], "in_general": "The harmonic frequencies at the zone centre of the primitive cell are calculated in the ground state's own method and magnetic order, for a metal or an insulator. They leave out the longitudinal shift, anharmonicity and the rest of the zone, so they can't show that a crystal is stable. Against 15 or more crystals' measurements, r²SCAN's and HSE06's highest frequency was typically 2 or 3% off, more if soft. Our DFT code gives the force constants, or VASP the forces on displaced atoms, from which our own scripts take them. The scripts impose the crystal's symmetry and the acoustic sum rule, and find the modes."}, "notes": ["Our DFT code calculated the vibrations at Γ by perturbation theory in RPBE, for the relaxed crystal."], "caution": "Some of these results are doubtful; see the notes after them.", "values": {"lowest_optical_vibration_at_Γ_in_cm⁻¹": 281, "highest_vibration_at_Γ_without_the_longitudinal_shift_in_cm⁻¹": 318}, "structure": {"cell": {"a": 3.6, "c": 7.446}, "sites": [["Pt", "1a", 0, 0, 0], ["S", "2d", "1/3", "2/3", 0.1653]], "relaxed_in": "RPBE", "starting_structure": "a measured one from the Crystallography Open Database"}, "notes_on_the_results": {"notes": ["Optical vibrations at Γ in cm⁻¹, each with the element that has the largest share of its kinetic energy: 281 (×2, 100% S), 298 (×2, 75% S), 313 (75% S), 318 (100% S). In a polar crystal these are the transverse frequencies.", "Each element's frequency in cm⁻¹, if one of its atoms moved in every primitive cell, all in step, with the other atoms held, as a root mean square over sites and directions: Pt 151 and S 279. That leaves out the forces between an atom and its own copies, the nearest 3.6 Å away, so an atom that moved alone could be far faster. The root mean square of all the frequencies at Γ, with the three acoustic ones as zero, is 244 cm⁻¹."], "on_the_method": {"caveats": ["Its layers, chains or molecules are all but unbound in this functional, so its volume probably depends on where the relaxation stopped."]}}, "run_times": {"this_calculation": ["Our DFT code, RPBE DFPT Γ-point phonons with their ground state (3 atoms, 243 k-points): 14 s on 4 vCPUs (Intel Xeon)."]}}